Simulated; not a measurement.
{"formula": "Pd20Te7", "space_group": "R-3", "property": "electric field gradients and quadrupole couplings", "method": {"name": "r²SCAN", "program": "our DFT code", "known_error": "In our tests on 74 crystals, 83 quadrupole couplings of various elements lay typically 10% from the measured ones, and within 25% four times in five, though small ones can be far off."}, "notes": ["The gradients are for atoms at rest. Vzz is the tensor's principal value of largest size. A coupling is the size of eQVzz/h, for the isotope's tabulated quadrupole moment Q (Stone, IAEA, INDC(NDS)-0833, 2021). A site's number counts its element's sites in the structure's order.", "Spin–orbit coupling is left out, which can move the gradients at and beside Te. In our tests it moved some heavy elements' by next to nothing, and Bi's in Bi₂Se₃ by over half."], "caution": "Some of these results are doubtful; see the notes after them.", "values": {"sites": {"Pd1": {"Vzz_1e21_V_per_m2": -5.02, "asymmetry": 0.0, "Vzz_axis": "along c (towards a neighbouring Pd)", "isotope": "105Pd", "quadrupole_coupling_size_MHz": 80.1, "highest_NQR_line_MHz": 24.0}, "Pd2": {"Vzz_1e21_V_per_m2": -4.85, "asymmetry": 0.79, "Vzz_axis": "at right angles to c", "isotope": "105Pd", "quadrupole_coupling_size_MHz": 77.4, "highest_NQR_line_MHz": 21.2}, "Pd3": {"Vzz_1e21_V_per_m2": -3.09, "asymmetry": 0.86, "Vzz_axis": "at 63° to its shortest bond (to Te)", "isotope": "105Pd", "quadrupole_coupling_size_MHz": 49.2, "highest_NQR_line_MHz": 13.3}, "Pd4": {"Vzz_1e21_V_per_m2": 2.79, "asymmetry": 0.22, "Vzz_axis": "at 29° to its shortest bond (to Te)", "isotope": "105Pd", "quadrupole_coupling_size_MHz": 44.6, "highest_NQR_line_MHz": 13.3}, "Te1": {"Vzz_1e21_V_per_m2": -1.62, "asymmetry": 0.0}, "Te2": {"Vzz_1e21_V_per_m2": -3.72, "asymmetry": 0.68}}}, "structure": {"cell": {"a": 11.962, "c": 11.25}, "sites": [["Pd", "6c", 0, 0, 0.3787], ["Pd", "18f", -0.0037, 0.2263, 0.4543], ["Pd", "18f", 0.0342, 0.1719, 0.1803], ["Pd", "18f", 0.0543, 0.263, 0.9333], ["Te", "3a", 0, 0, 0], ["Te", "18f", 0.0335, 0.2315, 0.6858]], "relaxed_in": "r²SCAN", "starting_structure": "a calculated one from the Materials Project"}, "ground_state": {"method": "r²SCAN", "program": "our DFT code", "energy_above_hull_meV_per_atom": 0, "magnetic_order": "none"}, "notes_on_the_results": {"notes": ["By Löwdin's projections, Pd1's d orbitals hold 9.43 electrons, and dxy + dx²−y² − (dxz + dyz)/2 − dz² is −0.09, with z along the axis of Vzz; Pd2's d orbitals hold 9.43 electrons, and dxy + dx²−y² − (dxz + dyz)/2 − dz² is −0.11, with z along the axis of Vzz; Pd3's d orbitals hold 9.45 electrons, and dxy + dx²−y² − (dxz + dyz)/2 − dz² is −0.08, with z along the axis of Vzz. These counts move charge from anions to cations, so they compare only between sites with like neighbours, and to about 0.03 electron. A positive imbalance makes Vzz more positive, but uneven p orbitals, which aren't counted, often outweigh it.", "The gradient at Pd1, Pd2, Pd3 and Pd4 is what is left of large parts that cancel. In our repeats of gradients over 0.3 × 10²¹ V/m² that passed our other checks, our DFT code's and VASP's sizes differed by over a quarter at 3 of 36 sites of Pd and 12 of 55 of Pt.", "At Te1 and Te2, a coarser mesh of k-points may change the gradient by up to a quarter, or by 0.04 × 10²¹ V/m² where it is small.", "Where the asymmetry is near 1, Vzz's sign and axis say little."]}, "run_times": {"this_property": ["Our DFT code, r²SCAN single point with electric field gradients, 2 runs (27 atoms): 20 s (128 k-points) and 29 s (250 k-points) on 16 vCPUs (AMD EPYC).", "Our DFT code, r²SCAN single point (27 atoms, 250 k-points): 38 s on 16 vCPUs (AMD EPYC).", "Together these used 23 vCPU-minutes."]}}